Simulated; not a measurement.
{"formula": "CaCuO2", "space_group": "Cmmm", "property": "Raman spectrum", "method": {"name": "harmonic modes at Γ, from force constants by displacements in r²SCAN", "program": "The DFT code, with our own scripts for the modes and their symmetries", "known_error": "In our tests on 11 magnets with a gap, ten of them with a U, half of 62 measured Raman lines were met within 1.2%, and nine in ten within 3.8%."}, "notes": ["Only a few kinds of bond are examined in naming a mode's motion, so it may also stretch others.", "Scattering by magnons is left out.", "The remaining notes are on the crystal's structure and ground state.", "The crystal's relaxation began in space group P2_12_12 with 16 atoms in the primitive cell, and ended within 0.03 Å of the higher symmetry of space group Cmmm.", "A real form can lie above another if it is made at high pressure or temperature. DFT can also misrank two forms, as r²SCAN puts rutile above anatase, and hcp Co above bcc.", "r²SCAN can choose the wrong magnetic order, or give one to a crystal that really has none."], "caution": "The crystal's structure or ground state is in some doubt; see the notes after the results.", "structure": {"cell": {"a": 5.408, "b": 11.029, "c": 3.143}, "sites": [["Ca", "4i", 0, 0.1357, 0], ["Cu", "4j", 0, 0.3775, 0.5], ["O", "4f", 0.25, 0.25, 0.5], ["O", "4h", 0.2461, 0, 0.5]], "relaxed_in": "r²SCAN", "starting_structure": "a calculated one from the Materials Project"}, "values": {"lines_allowed_by_symmetry": 9, "strongest_line_cm-1": null, "strongest_line_percent_of_area": null, "strongest_line_efficiency_1e-9_per_cm_per_sr": null, "total_efficiency_1e-9_per_cm_per_sr": null, "lines": [{"frequency_cm-1": 109, "symmetry": "B2g", "kinetic_energy_and_motion": "O 100%"}, {"frequency_cm-1": 136, "symmetry": "B3g", "kinetic_energy_and_motion": "Ca 96%"}, {"frequency_cm-1": 161, "symmetry": "B3g", "kinetic_energy_and_motion": "Cu 96%"}, {"frequency_cm-1": 168, "symmetry": "B1g", "kinetic_energy_and_motion": "Ca 63%, Cu 32%"}, {"frequency_cm-1": 251, "symmetry": "Ag", "kinetic_energy_and_motion": "Ca 59%, Cu 40%"}, {"frequency_cm-1": 290, "symmetry": "B1g", "kinetic_energy_and_motion": "Cu 54%, Ca 37%"}, {"frequency_cm-1": 337, "symmetry": "Ag", "kinetic_energy_and_motion": "Cu 54%, Ca 40%"}, {"frequency_cm-1": 423, "symmetry": "B1g", "kinetic_energy_and_motion": "O 86%; stretches Cu–O"}, {"frequency_cm-1": 576, "symmetry": "Ag", "kinetic_energy_and_motion": "O 93%; stretches Cu–O"}], "optical_modes_by_where_symmetry_allows_them": {"Raman": "3Ag + 3B1g + B2g + 2B3g", "infrared": "3B1u + 4B2u + 4B3u", "neither Raman nor infrared": "Au"}}, "ground_state": {"method": "r²SCAN", "program": "dft", "energy_above_hull_meV_per_atom": 57, "magnetic_order": "antiferromagnetic"}, "notes_on_the_results": {"notes": ["The lines' areas aren't calculated. The DFT code gives a magnet's only in a GGA, and in PBEsol without a U this one has no gap, or almost none.", "A separate calculation of its harmonic spectrum, by frozen waves, found no imaginary mode at its own wavevectors.", "The remaining notes are on the crystal's structure and ground state.", "Another structure of this formula, one from the Materials Project in space group P4/mmm, lies 49 meV per atom below the crystal.", "Without a U, the gap in r²SCAN of a compound with moments on an open d shell can be several times too narrow."]}, "run_times": {"this_property": ["r²SCAN finite-difference Γ-point phonons with their ground state (16 atoms, 128 k-points, spin-polarised): 2.2 min on 16 vCPUs (AMD EPYC).", "PBEsol single point (16 atoms, 48 k-points, spin-polarised): 12 s on 4 vCPUs (AMD EPYC).", "Together these used 37 vCPU-minutes."]}}